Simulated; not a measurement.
{"material": "amorphous Ge₂₅Si₁₃Te₅₂Se₁₀", "family": "selector and phase-change alloys", "design": {"base": "Te", "second": "Se", "second_percent": 10, "third": "Si", "third_percent": 13, "fourth": "Ge", "fourth_percent": 25}, "nominal_atomic_percent": {"Ge": 25.0, "Se": 10.0, "Si": 13.0, "Te": 52.0}, "method": "One cell of this glass, which learned potentials quenched from the melt and DFT then relaxed. One cell's values scatter about the glass's. The melts were cooled under a load, which was chosen to bring six trial glasses near their measured densities. So fast a quench leaves more disorder than a real glass has, and the composition may really crystallise or unmix. VASP then calculated the cells in r²SCAN+rVV10 at one k-point, without spin. A cell counts as relaxed if no force is over 0.15 eV/Å. A learned potential proposes how the ions follow a strain or a field, and directions in which it slides are pinned. That can leave one cell's modulus a fifth too high. The moduli are Voigt's averages, an upper bound. Neighbours are counted within 0.4 Å of the sum of their covalent radii but not across four-membered rings, and their means are over the atoms. The mean bond length averages each kind of bond's median. The formation energy is from the elements' crystals and molecules, whose runs had their own cutoff and k-meshes, with no correction. The electrons' responses are plain r²SCAN's. The spectrum is of independent electrons on a finer mesh, with the empty bands raised by HSE06's shift. Tauc's line is fitted where α is 100,000 to 400,000 per cm. The index is at 1550 nm, from that spectrum alone. The index leaves out the defects' absorption, below the Tauc gap or under 0.25 eV in r²SCAN. A nearly gapless cell's index can be a fifth from the others'.", "check_against_measurements": {"summary": "Against measurements on chalcogenide films and glasses, this method's mean error, and its root-mean-square error in a change, were: density 3% low and 4% (32 cases, and 1 with no value); Young's modulus 14% low and 20% (32 cases); index 7% high and 11% (18 cases); dielectric constant κ 4% high and 24% (8 cases, and 2 with no value); Tauc gap 22% low and 29% (27 cases). Over amorphous materials of all sorts, they were 1% high and 2% for 50 bond lengths, and 1% high and 13% for 53 coordination numbers. Between like materials the Tauc gap did no better than predicting no change. There were too few cases to judge dielectric constant κ. No formation energy or thermal conductivity was compared.", "properties": {"density": {"bar": "met", "least_change_taken_as_resolved": "10%"}, "Young's modulus": {"bar": "missed, with an error in a change of 20%, against a bar of 13% and 44% for predicting no change", "least_change_taken_as_resolved": "22%"}, "refractive index": {"bar": "missed, with an error in a change of 11%, against a bar of 3.5% and 22% for predicting no change", "least_change_taken_as_resolved": "13%"}, "mean bond length": {"bar": "missed, with an error in a change of 2.7% among films, against a bar of 2% and 22% for predicting no change", "least_change_taken_as_resolved": "4%"}, "mean coordination number": {"bar": "missed, with an error in a change of 13% (15% among films), against a bar of 10% and 69% for predicting no change", "least_change_taken_as_resolved": "17%"}}, "failed": {"Tauc gap, between like materials": "an error in a change of 29%, against a bar of 9% and 24% for predicting no change"}}, "atoms_in_the_cell": {"Ge": 25, "Se": 10, "Si": 13, "Te": 52}, "density_g_per_cm3": 4.905, "youngs_modulus_gpa": 21.933, "mean_coordination": 2.72, "mean_bond_length_angstrom": 2.613, "formation_energy_ev_per_atom": -0.007, "refractive_index": 3.849, "tauc_gap_ev": 0.76, "bulk_modulus_gpa": 17.85, "shear_modulus_gpa": 8.467, "hse06_gap_between_levels_at_gamma_ev": 0.391, "failures": ["It gave no response to a field. Its gap in r²SCAN is under 0.25 eV, which is too narrow for a finite field."], "structure_from_the_learned_potential": {"cubic_cell_side_angstrom": 14.747, "positions_angstrom": {"Ge": [[3.275, 5.585, 12.544], [3.824, 14.294, 3.808], [11.094, 10.396, 7.337], [8.849, 12.71, 8.528], [3.775, 1.837, 9.737], [4.673, 4.612, 4.451], [3.065, 8.974, 9.123], [5.145, 12.31, 8.999], [7.041, 12.574, 4.796], [4.996, 6.374, 6.193], [7.08, 8.79, 8.549], [9.079, 14.295, 2.117], [12.172, 0.779, 9.11], [1.06, 8.759, 13.622], [0.597, 8.468, 1.326], [6.728, 3.488, 12.695], [5.0, 3.342, 8.13], [13.822, 1.842, 7.228], [9.908, 8.626, 12.718], [2.237, 9.121, 4.939], [12.844, 8.645, 10.093], [5.95, 12.856, 1.047], [10.158, 0.396, 5.557], [9.844, 0.916, 13.322], [1.196, 6.799, 12.1]], "Se": [[3.186, 1.594, 1.033], [9.828, 5.629, 1.389], [10.364, 9.766, 2.357], [13.943, 10.267, 2.037], [11.88, 5.587, 4.543], [4.001, 5.505, 8.194], [14.16, 6.489, 1.886], [8.951, 3.596, 4.498], [14.492, 2.997, 1.248], [12.131, 10.092, 5.127]], "Si": [[4.375, 9.009, 11.232], [7.482, 0.926, 9.458], [9.112, 3.568, 0.693], [14.084, 9.892, 6.225], [9.74, 5.58, 3.691], [2.109, 14.335, 0.542], [1.579, 2.371, 2.481], [1.978, 11.728, 12.168], [0.489, 5.052, 0.465], [9.341, 8.431, 9.512], [11.039, 3.678, 5.439], [12.041, 9.985, 0.782], [8.572, 10.455, 1.144]], "Te": [[11.235, 7.664, 7.999], [6.581, 10.688, 2.671], [13.071, 2.744, 10.803], [8.963, 12.687, 14.646], [2.881, 8.494, 2.524], [1.138, 11.433, 5.361], [0.833, 7.408, 9.649], [6.934, 0.987, 13.684], [10.701, 3.703, 7.933], [14.56, 14.073, 1.475], [14.208, 5.087, 12.91], [5.412, 14.636, 10.635], [2.468, 11.635, 9.658], [6.566, 3.285, 0.899], [10.47, 13.059, 3.868], [10.319, 10.437, 10.846], [11.223, 13.432, 7.33], [9.586, 0.229, 10.599], [2.268, 14.175, 12.758], [13.396, 4.344, 7.994], [10.562, 1.657, 1.537], [5.481, 6.812, 11.934], [3.456, 10.023, 13.507], [6.199, 5.614, 2.661], [8.667, 7.697, 4.623], [8.121, 10.577, 6.773], [7.259, 3.444, 9.518], [6.571, 0.051, 2.883], [12.584, 1.767, 4.831], [5.486, 2.453, 5.7], [4.435, 12.389, 5.565], [7.756, 8.851, 14.193], [0.406, 7.594, 5.991], [13.701, 10.718, 8.611], [12.084, 7.973, 14.03], [3.002, 5.466, 0.409], [0.974, 0.325, 3.939], [11.77, 12.115, 14.189], [7.412, 14.652, 7.166], [9.29, 6.594, 11.254], [6.292, 10.675, 10.911], [9.769, 3.609, 13.016], [7.607, 6.374, 6.796], [3.596, 2.988, 12.13], [14.408, 10.725, 12.567], [1.69, 0.602, 8.887], [2.036, 4.393, 3.938], [12.918, 0.758, 12.773], [13.186, 13.615, 10.754], [4.682, 8.968, 5.83], [1.68, 2.216, 6.553], [3.308, 12.489, 1.786]]}}, "structure_relaxed_by_dft": {"cubic_cell_side_angstrom": 14.815, "positions_angstrom": {"Ge": [[3.511, 5.752, 12.656], [3.862, 14.342, 3.915], [11.163, 10.436, 7.463], [8.959, 12.598, 8.574], [3.141, 1.566, 9.625], [4.683, 4.567, 4.468], [3.064, 9.22, 9.192], [5.065, 12.706, 8.934], [7.155, 12.58, 4.7], [4.956, 6.245, 6.272], [7.043, 8.906, 8.507], [9.099, 14.442, 2.135], [11.982, 0.687, 9.331], [1.199, 8.824, 13.698], [0.683, 8.538, 1.317], [6.708, 3.671, 12.52], [4.774, 3.073, 8.228], [13.819, 1.772, 7.485], [10.112, 8.71, 12.774], [2.261, 9.118, 4.998], [12.778, 8.622, 10.141], [5.921, 12.944, 0.965], [10.078, 0.348, 5.694], [9.895, 0.966, 13.454], [1.411, 6.898, 12.117]], "Se": [[3.185, 1.649, 1.081], [9.916, 5.672, 1.465], [10.435, 9.864, 2.377], [14.042, 10.269, 2.106], [11.895, 5.525, 4.663], [3.989, 5.367, 8.268], [14.266, 6.552, 1.779], [8.9, 3.617, 4.602], [14.59, 3.106, 1.187], [12.192, 10.119, 5.226]], "Si": [[4.447, 9.264, 11.23], [7.339, 0.855, 9.649], [9.164, 3.657, 0.63], [14.152, 9.883, 6.293], [9.767, 5.55, 3.753], [2.105, 14.46, 0.6], [1.544, 2.451, 2.494], [1.956, 11.91, 12.309], [0.6, 5.128, 0.396], [9.308, 8.458, 9.513], [10.957, 3.694, 5.633], [12.146, 9.992, 0.832], [8.693, 10.617, 1.115]], "Te": [[11.239, 7.691, 8.007], [6.641, 10.745, 2.588], [13.212, 2.572, 10.995], [9.1, 12.893, 14.698], [2.951, 8.495, 2.601], [1.212, 11.43, 5.549], [0.979, 7.485, 9.673], [6.972, 1.2, 13.656], [10.666, 3.789, 8.152], [14.615, 14.201, 1.491], [14.535, 5.086, 12.845], [5.165, 14.811, 10.749], [2.404, 11.832, 9.822], [6.602, 3.441, 0.799], [10.426, 13.164, 3.91], [10.417, 10.462, 10.772], [11.291, 13.415, 7.343], [9.455, 0.106, 10.787], [2.211, 14.343, 12.892], [13.389, 4.344, 8.167], [10.553, 1.733, 1.603], [5.63, 7.119, 11.942], [3.528, 10.228, 13.558], [6.225, 5.668, 2.745], [8.695, 7.673, 4.72], [8.25, 10.649, 6.703], [7.203, 3.348, 9.435], [6.543, 0.067, 2.812], [12.449, 1.723, 5.058], [5.396, 2.387, 5.715], [4.581, 12.333, 5.515], [7.905, 9.063, 14.165], [0.386, 7.588, 5.966], [13.82, 10.666, 8.684], [12.243, 7.958, 14.163], [3.083, 5.7, 0.461], [0.856, 0.424, 3.966], [11.848, 12.029, 14.132], [7.252, 14.429, 7.445], [9.388, 6.662, 11.314], [6.358, 10.904, 10.749], [10.187, 3.637, 13.139], [7.584, 6.352, 6.847], [3.981, 3.274, 12.166], [14.526, 10.714, 12.618], [2.247, 14.619, 7.71], [2.078, 4.519, 3.826], [12.947, 0.557, 12.918], [13.222, 13.537, 10.83], [4.714, 8.831, 5.87], [1.536, 2.19, 6.525], [3.304, 12.584, 1.822]]}}, "run_times": ["melt and quench on a learned NEP in LAMMPS, and an anneal on PET-MAD-S 1.6, 6 runs (100 atoms): 1,000 to 1,159 s each on 4 vCPUs (AMD EPYC).", "r²SCAN+rVV10 relaxation in VASP, 6 runs (100 atoms): 497 to 1,513 s each on 16 vCPUs (AMD EPYC).", "r²SCAN response to a field in VASP, 3 runs (100 atoms): 1,528 to 5,761 s each on 16 vCPUs (AMD EPYC, Intel Xeon).", "r²SCAN+rVV10 force constants in VASP, 3 runs (100 atoms): 631 to 788 s each on 16 vCPUs (AMD EPYC).", "r²SCAN+rVV10 elastic constants in VASP, 6 runs (100 atoms): 787 to 1,474 s each on 16 vCPUs (AMD EPYC).", "HSE06 levels in VASP, 4 runs (100 atoms): 188 to 246 s each on 16 vCPUs (AMD EPYC, Intel Xeon).", "r²SCAN optical spectrum in VASP, 4 runs (100 atoms): 702 to 1,082 s each on 16 vCPUs (AMD EPYC).", "r²SCAN response to a field in VASP, with no result: 158 s on 16 vCPUs (AMD EPYC)."]}